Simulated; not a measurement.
{"formula": "Li2SnP2O7", "space_group": "P-1", "property": "Bader charges", "method": {"name": "r²SCAN, with Bader's analysis of the density", "program": "our DFT code", "known_error": "In our tests on over 100 crystals, our DFT code's and VASP's mean charges of an element differed by 0.01 e in the median, and by about 0.3 e at most, in perchlorates, where our DFT code's match a calculation with all the electrons."}, "notes": ["Sites are numbered by element in the order of the structure's list, and are given only where an element's atoms differ by 0.05 e or more.", "A Bader charge is not an oxidation state: in a salt it's usually smaller, and in an alloy it also counts how the atoms share the space.", "Our own script averages the atoms' charges, and gives any maximum of the density on a bond between two like atoms of a non-metal or metalloid to those atoms.", "The values leave out spin–orbit coupling.", "The remaining notes are on the crystal's structure and ground state.", "The gap in r²SCAN is typically 20 to 30% too narrow, by our tests."], "structure": {"cell": {"a": 5.139, "b": 7.525, "c": 8.542, "alpha": 114.03, "beta": 91.87, "gamma": 88.43}, "sites": [["Li", "2i", 0.1755, 0.1556, 0.0982], ["Li", "2i", 0.1915, 0.1346, 0.5011], ["Sn", "2i", 0.2637, 0.7279, 0.1887], ["P", "2i", 0.2862, 0.5597, 0.7874], ["P", "2i", 0.3177, 0.8832, 0.7011], ["O", "2i", -0.0032, 0.407, 0.1685], ["O", "2i", 0.1644, 0.9744, 0.8626], ["O", "2i", 0.1857, 0.8996, 0.5462], ["O", "2i", 0.3444, 0.651, 0.6524], ["O", "2i", 0.3649, 0.3428, 0.6974], ["O", "2i", 0.3962, 0.0511, 0.2777], ["O", "2i", 0.4708, 0.6593, 0.9431]], "relaxed_in": "r²SCAN", "starting_structure": "a calculated one from the Materials Project"}, "values": {"mean_charges_e": {"Li": 0.91, "Sn": 1.53, "P": 3.86, "O": -1.58}, "charges_of_unlike_sites_e": {"O1": -1.58, "O2": -1.6, "O3": -1.61, "O4": -1.6, "O5": -1.55, "O6": -1.58, "O7": -1.54}, "mean_basin_volumes_Å3": {"Li": 3.3, "Sn": 20.9, "P": 2.8, "O": 16.5}}, "ground_state": {"method": "r²SCAN", "program": "our DFT code", "energy_above_hull_meV_per_atom": 29, "magnetic_order": "none"}, "notes_on_the_results": {"notes": ["The remaining notes are on the crystal's structure and ground state.", "Another structure of this formula, one from the Materials Project in space group C2/c, lies 10 meV per atom below the crystal."]}, "run_times": {"this_property": ["Our DFT code, r²SCAN single point with Bader charges (24 atoms, 144 k-points): 13 s on 16 vCPUs (Intel Xeon)."]}}